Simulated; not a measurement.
{"formula": "La4Ge3S12", "space_group": "R3c", "property": "surface energy and band edges", "of": {"face": "(1 0 -1 1)", "terminations": ["La, with 2 S at 0.15 Å beneath it as cut", "S, with S at 0.11 Å, S at 0.24 Å and GeS at 0.49 Å beneath it as cut"]}, "method": {"name": "r²SCAN on a slab", "program": "dft"}, "notes": ["The slab's two sides differ, so its energy and stress are their means, and any pair of numbers is in the order of the terminations.", "The slab is bare and stoichiometric. A learned potential (PET-OMat) chose its cut.", "The remaining notes are on the crystal's structure and ground state.", "The gap in r²SCAN is typically 20 to 30% too narrow, by our tests."], "caution": "Some of these results are doubtful; see the notes after them.", "structure": {"cell": {"a": 19.599, "c": 8.142}, "sites": [["La", "6a", 0, 0, 0], ["La", "18b", 0.0032, 0.2311, 0.2056], ["Ge", "18b", 0.1462, 0.4667, 0.3222], ["S", "18b", 0.0633, 0.3946, 0.5182], ["S", "18b", 0.0857, 0.2011, 0.501], ["S", "18b", 0.1242, 0.0606, 0.7506], ["S", "18b", 0.1539, 0.3794, 0.1645]], "relaxed_in": "r²SCAN", "starting_structure": "a calculated one from the Materials Project", "slab": {"atoms": 114, "thickness_A": 22.0, "surface_cell": {"a": 11.64, "b": 11.64, "gamma": 114.7}}}, "values": {"mean_surface_energy_J_per_m2": null, "ionisation_energy_eV": null, "electron_affinity_eV": null}, "ground_state": {"method": "r²SCAN", "program": "dft", "energy_above_hull_meV_per_atom": 0, "magnetic_order": "none"}, "notes_on_the_results": {"notes": ["As cut, the slab has an electric field inside, from a polar cut or from charge that passes between its sides, and it wasn't relaxed. Another termination of this face needn't have one. Such a field tilts a slab's levels, and makes its energy depend on its thickness. So its figures are unreliable, and none is given as a value.", "The cut breaks 9.8 La–S (2.93 to 3.11 Å) and 1.6 Ge–S (2.20 to 2.21 Å) bonds per nm², besides 1.6 La–S (3.79 Å) contacts, for the two new faces together."], "on_the_method": {"known_error": "None applies, since it gives no value."}}, "run_times": {"this_property": ["The learned potential PET-OMat, first guess at the structure, which DFT may not use (38 atoms): 9 s on 4 vCPUs (AMD EPYC).", "The learned potential PET-OMat, screening and relaxations of candidate slabs, 6 runs: from 87 s (at most 128 atoms, 1 face) to 8.2 min (at most 128 atoms, 11 faces) on 16 vCPUs (AMD EPYC), summing to 22 min.", "r²SCAN relaxation in a fixed cell, 7 runs (cell with vacuum): from 40 s (76 atoms, 4 k-points, 5 steps) to 2.1 min (114 atoms, 4 k-points, 8 steps) on 16 vCPUs (AMD EPYC), summing to 9.5 min.", "r²SCAN single point, 30 runs: from 22 s (76 atoms, 4 k-points, cell with vacuum) to 8.1 min (114 atoms, 25 k-points, cell with vacuum) on 16 vCPUs (AMD EPYC), summing to 71 min.", "r²SCAN single point, 3 runs (38 atoms): from 44 s (16 k-points) to 58 s (18 k-points) on 4 vCPUs (AMD EPYC), summing to 2.6 min.", "r²SCAN single point (190 atoms, 15 k-points, cell with vacuum): 4.0 min on 32 vCPUs (AMD EPYC).", "r²SCAN single point with band energies, 4 runs: from 13 s (38 atoms, 3×3×3 k-mesh, bands at 1 k-point) to 5.1 min (114 atoms, 6 k-points, bands at 17 k-points, cell with vacuum) on 16 vCPUs (AMD EPYC), summing to 13 min.", "HSE06 single point with band energies (38 atoms, 3×3×3 k-mesh, bands at 2 k-points): 1.7 min on 32 vCPUs (AMD EPYC).", "HSE06 single point, 2 runs (76 atoms, cell with vacuum): 2.5 min (2 k-points) and 3.3 min (4 k-points) on 16 vCPUs (AMD EPYC).", "Together these used 36 vCPU-hours.", "These runs were for 10 cuts of its faces together."]}}